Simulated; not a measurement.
{"formula": "CaY3Mn4O12", "space_group": "Pm", "property": "band gap", "method": {"name": "HSE06, without phonons or spin–orbit coupling", "program": "dft", "known_error": "In our tests HSE06 and r²SCAN disagreed on which magnets are half-metals, as on Co₂MnSi and Co₂FeSi, and we have no test of one spin's gap against measurement."}, "notes": ["HSE06 exaggerates a metal's splitting of the spins, and can make a half-metal of one that really has no such gap, or no moments.", "The calculation keeps the crystal's symmetry, so it could miss a gap that needs orbitals or charges to order, or atoms to pair.", "The remaining notes are on the crystal's structure and ground state.", "r²SCAN+U can choose the wrong magnetic order, or give one to a crystal that really has none."], "caution": "The crystal's structure or ground state is in some doubt; see the notes after the results.", "structure": {"cell": {"a": 5.276, "b": 7.477, "c": 5.611, "beta": 90.96}, "sites": [["Ca", "1a", 0.0016, 0, 0.0038], ["Y", "1a", 0.4719, 0, 0.5115], ["Y", "1b", 0.504, 0.5, 0.3708], ["Y", "1b", 0.9689, 0.5, 0.869], ["Mn", "2c", 0.4842, 0.2482, 0.9425], ["Mn", "2c", 0.9897, 0.2487, 0.4385], ["O", "1a", 0.577, 0, 0.9079], ["O", "1a", 0.8847, 0, 0.4125], ["O", "1b", 0.0901, 0.5, 0.4721], ["O", "1b", 0.3835, 0.5, 0.9726], ["O", "2c", 0.1892, 0.204, 0.7393], ["O", "2c", 0.289, 0.2043, 0.2601], ["O", "2c", 0.6969, 0.3028, 0.6297], ["O", "2c", 0.7862, 0.3066, 0.1388]], "relaxed_in": "r²SCAN+U (U = 1.7 eV on Mn)", "starting_structure": "a guess, made by putting other elements into another crystal's structure, and relaxing or resizing it with learned potentials"}, "values": {"band_gap_eV": 0.0, "gap_of_one_spin_eV": 4.93, "sizes_of_the_largest_moments_within_atomic_spheres_μB": {"Mn": 3.35}}, "ground_state": {"method": "r²SCAN+U", "program": "dft", "energy_above_hull_meV_per_atom": 2, "band_gap_eV": 0.0, "magnetic_order": "ferromagnetic", "kind_of_order_is_decided_in_this_method": false}, "notes_on_the_results": {"notes": ["It is a half-metal in HSE06: the minority spin has a gap of 4.93 eV, with the Fermi level about 2.6 eV above the gap's lower edge.", "In r²SCAN+U it is a half-metal too.", "The remaining notes are on the crystal's structure and ground state.", "The ground state's Fermi level lies about 1.4 eV above a gap of about 0.5 eV, with 3 electrons between them for every 20 atoms.", "The crystal comes out as a metal with its U, which suits insulators: a U favours moments, and an order of charges or orbitals that would open a gap can be missed."]}, "run_times": {"this_property": ["HSE06 single point with band energies, 2 runs (20 atoms, 84 k-points, bands at 10 k-points, spin-polarised): 16 to 18 min each on 16 vCPUs (AMD EPYC).", "PBEsol+U single point, 2 runs (20 atoms, 12 k-points, spin-polarised): 14 s each on 4 vCPUs (AMD EPYC).", "PBEsol+U search for the lowest filling of the orbitals (20 atoms, 12 k-points, spin-polarised, light settings): 1.7 min on 4 vCPUs (AMD EPYC).", "Together these used 9.3 vCPU-hours."]}}